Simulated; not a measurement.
{"formula": "Ba4Hg3In", "space_group": "I4/mmm", "property": "electric field gradients and quadrupole couplings", "method": {"name": "r²SCAN", "program": "dft", "known_error": "These runs use's own PAW data, which differ from the ground state's."}, "notes": ["The gradients are for atoms at rest. Vzz is the tensor's principal value of largest size. A coupling is the size of eQVzz/h, for the isotope's tabulated quadrupole moment Q (Stone, IAEA, INDC(NDS)-0833, 2021). A site's number counts its element's sites in the structure's order.", "Spin–orbit coupling is left out, which can move the gradients at and beside Hg and In. In our tests it moved some heavy elements' by next to nothing, and Bi's in Bi₂Se₃ by over half."], "caution": "Some of these results are doubtful; see the notes after them.", "structure": {"cell": {"a": 5.943, "c": 16.708}, "sites": [["Ba", "8g", 0, 0.5, 0.126], ["Hg", "2a", 0, 0, 0], ["Hg", "4e", 0, 0, 0.2512], ["In", "2b", 0, 0, 0.5]], "relaxed_in": "r²SCAN", "starting_structure": "a calculated one from the Alexandria database"}, "values": {"sites": {"Ba": {"Vzz_1e21_V_per_m2": -2.53, "asymmetry": 0.61, "isotope": "137Ba", "quadrupole_coupling_size_MHz": 14.4, "highest_NQR_line_MHz": 7.65}, "Hg1": {"Vzz_1e21_V_per_m2": -4.62, "asymmetry": 0.0, "Vzz_axis": "along c", "isotope": "201Hg", "quadrupole_coupling_size_MHz": 43.2, "highest_NQR_line_MHz": 21.6}, "Hg2": {"Vzz_1e21_V_per_m2": 1.8, "asymmetry": 0.0, "Vzz_axis": "along c", "isotope": "201Hg", "quadrupole_coupling_size_MHz": 16.9, "highest_NQR_line_MHz": 8.44}, "In": {"Vzz_1e21_V_per_m2": null}}}, "ground_state": {"method": "r²SCAN", "program": "dft", "energy_above_hull_meV_per_atom": 11, "magnetic_order": "none"}, "notes_on_the_results": {"notes": ["In 10²¹ V/m², Vzz comes out as +0.19 (asymmetry 0.00) at In. That isn't given as a value, since it changes much with the k-points.", "At Hg2, a coarser mesh of k-points changes the gradient by 9%.", "At Ba, a coarser mesh of k-points may change the gradient by up to a quarter, or by 0.04 × 10²¹ V/m² where it is small.", "We haven't compared a gradient at Hg1 and Hg2 with measurement, so the known error doesn't cover it."]}, "run_times": {"this_property": ["r²SCAN single point with electric field gradients (8 atoms, 1,600 k-points): 79 s on 4 vCPUs (Intel Xeon).", "r²SCAN single point with electric field gradients on a coarser k-mesh as a check (8 atoms, 800 k-points): 31 s on 4 vCPUs (Intel Xeon).", "Together these used 7.3 vCPU-minutes."]}}